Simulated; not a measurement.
{"formula": "C10H8Br4N2Pt", "space_group": "Pc", "property": "orbital make-up of the electronic states", "method": {"name": "r²SCAN+rVV10, with Löwdin's projections of the states", "program": "our DFT code", "known_error": "In our tests on 61 crystals, our DFT code and VASP agreed within 0.05 eV on a centre and 1 point on a share nine times in ten, but another choice of orbitals often changes a share by 10 to 60% of itself, and typically moves a centre by 0.1 eV, or by 0.3 for an early metal's d and 0.7 for a metal's p."}, "notes": ["Our DFT code projects the states on free atoms' orbitals, made orthogonal by Löwdin's method, and our own script averages over energy, so counts and shares are approximate.", "A shell's centre is the mean energy of the middle 80% of its filled states, over all its element's atoms, and its marks are the means around their 10% and 90% points. Its count includes its share of the bonds, so a formally empty shell has one too.", "Energies are from the valence-band top, and states are counted down to −12 eV. A shell may have gaps between its marks, so its centre is a mean and needn't be a level. Weight in a distant band can pull a mark far out, and the centre too.", "The shares of the highest filled and the lowest empty state are means over any states that are degenerate with them. Those within 0.3 eV can differ, since a flatter band nearby can outweigh that state.", "The rest of the states lies in shells that aren't named, such as most elements' outer s, or in no orbital, as between the atoms. Most metals' empty p shells aren't projected on, so their neighbours' counts and shares take in part of that weight.", "These states are calculated without spin–orbit coupling, which would split Br 4p and Pt 5d.", "The remaining notes are on the crystal's structure and ground state.", "In a crystal of molecules, the gap in r²SCAN+rVV10 was typically 35 to 45% narrower than by G₀W₀ in our tests."], "caution": "Some of these results are doubtful; see the notes after them.", "structure": {"cell": {"a": 8.271, "b": 6.841, "c": 13.307, "beta": 114.57}, "sites": [["N", "2a", 0, 0.0296, 0], ["N", "2a", 0.0031, 0.3629, 0.1012], ["H", "2a", 0.1138, 0.3743, 0.4048], ["H", "2a", 0.1228, 0.2272, 0.7498], ["H", "2a", 0.4196, 0.2393, 0.5205], ["H", "2a", 0.4243, 0.3512, 0.7782], ["H", "2a", 0.4454, 0.0683, 0.1212], ["H", "2a", 0.4473, 0.3346, 0.1936], ["H", "2a", 0.8505, 0.1905, 0.3976], ["H", "2a", 0.8565, 0.4183, 0.6306], ["Pt", "2a", 0.7925, 0.1954, -0.0004], ["C", "2a", 0.1329, 0.2388, 0.4504], ["C", "2a", 0.1394, 0.3633, 0.7137], ["C", "2a", 0.1628, 0.1053, 0.0626], ["C", "2a", 0.1645, 0.2897, 0.1176], ["C", "2a", 0.3004, 0.1648, 0.5144], ["C", "2a", 0.3056, 0.4331, 0.7298], ["C", "2a", 0.3155, 0.0088, 0.0712], ["C", "2a", 0.3185, 0.391, 0.182], ["C", "2a", 0.9841, 0.1381, 0.4453], ["C", "2a", 0.9895, 0.4684, 0.6479], ["Br", "2a", 0.5548, 0.0202, 0.3755], ["Br", "2a", 0.5612, 0.4082, 0.0115], ["Br", "2a", 0.7921, 0.3794, 0.8374], ["Br", "2a", 0.8045, 0.0117, 0.1629]], "relaxed_in": "r²SCAN+rVV10", "starting_structure": "a measured one from the Crystallography Open Database"}, "values": {"filled_shells": {"N 2p": {"electrons_per_atom": 3.4, "centre_eV": -5.73, "lower_mark_eV": -10.1, "upper_mark_eV": -2.0}, "H 1s": {"electrons_per_atom": 0.7, "centre_eV": -5.9, "lower_mark_eV": -10.0, "upper_mark_eV": -3.5}, "Pt 5d": {"electrons_per_atom": 8.1, "centre_eV": -3.51, "lower_mark_eV": -6.0, "upper_mark_eV": -0.6}, "C 2p": {"electrons_per_atom": 2.8, "centre_eV": -5.13, "lower_mark_eV": -9.8, "upper_mark_eV": -1.6}, "Br 4p": {"electrons_per_atom": 5.4, "centre_eV": -1.21, "lower_mark_eV": -3.8, "upper_mark_eV": -0.2}}, "shares_within_0.3_eV_of_the_valence_band_top_percent": {"Br 4p": 88, "Pt 5d": 6, "C 2p": 5, "N 2p": 1, "the rest": 1}, "shares_within_0.3_eV_of_the_conduction_band_bottom_percent": {"Br 4p": 51, "Pt 5d": 33, "N 2p": 5, "C 2p": 4, "the rest": 6}, "shares_of_the_highest_filled_state_percent": {"Br 4p": 86, "Pt 5d": 8, "C 2p": 5, "the rest": 1}, "shares_of_the_lowest_empty_state_percent": {"Br 4p": 49, "Pt 5d": 33, "N 2p": 7, "C 2p": 5, "H 1s": 1, "the rest": 6}}, "ground_state": {"method": "r²SCAN+rVV10", "program": "our DFT code", "energy_above_hull_meV_per_atom": 223, "magnetic_order": "none"}, "notes_on_the_results": {"notes": ["What a shell has below the lowest energy that is counted, as in the 2s bands of N, O and F, is left out, so its count can be short. That limit may run through a band here, so the marks and centres of N 2p may depend on it."]}, "run_times": {"this_property": ["Our DFT code, r²SCAN+rVV10 single point with density of states (50 atoms, 36 k-points, 280-point k-mesh for the density of states): 2.5 min on 16 vCPUs (AMD EPYC)."]}}